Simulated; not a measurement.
{"formula": "SrHgI2", "space_group": "R-3m", "property": "electric field gradients and quadrupole couplings", "method": {"name": "r²SCAN+rVV10", "program": "dft", "known_error": "These runs use's own PAW data, which differ from the ground state's."}, "notes": ["The gradients are for atoms at rest. Vzz is the tensor's principal value of largest size. A coupling is the size of eQVzz/h, for the isotope's tabulated quadrupole moment Q (Stone, IAEA, INDC(NDS)-0833, 2021).", "Spin–orbit coupling is left out, which can move the gradients at and beside Hg and I. In our tests it moved some heavy elements' by next to nothing, and Bi's in Bi₂Se₃ by over half.", "We haven't compared a gradient at Hg with measurement, so the known error doesn't cover it.", "The remaining notes are on the crystal's structure and ground state.", "The gap of a halide in r²SCAN+rVV10 is typically 25 to 35% too narrow, by our tests."], "caution": "The crystal's structure or ground state is in some doubt; see the notes after the results.", "structure": {"cell": {"a": 4.688, "c": 28.266}, "sites": [["Sr", "3a", 0, 0, 0], ["Hg", "3b", 0, 0, 0.5], ["I", "6c", 0, 0, 0.2682]], "relaxed_in": "r²SCAN+rVV10", "starting_structure": "a calculated one from the Alexandria database"}, "values": {"sites": {"Sr": {"Vzz_1e21_V_per_m2": 0.63, "asymmetry": 0.0, "isotope": "87Sr", "quadrupole_coupling_size_MHz": 4.63, "highest_NQR_line_MHz": 0.772}, "Hg": {"Vzz_1e21_V_per_m2": -1.09, "asymmetry": 0.0, "Vzz_axis": "along c", "isotope": "201Hg", "quadrupole_coupling_size_MHz": 10.2, "highest_NQR_line_MHz": 5.12}, "I": {"Vzz_1e21_V_per_m2": -0.63, "asymmetry": 0.0, "isotope": "127I", "quadrupole_coupling_size_MHz": 10.5, "highest_NQR_line_MHz": 3.14}}}, "ground_state": {"method": "r²SCAN+rVV10", "program": "dft", "energy_above_hull_meV_per_atom": 122, "magnetic_order": "none"}, "notes_on_the_results": {"notes": ["The remaining notes are on the crystal's structure and ground state.", "The crystal's strongest bonds, judged by their lengths, formed layers before its relaxation, and now form a three-dimensional network."]}, "run_times": {"this_property": ["r²SCAN+rVV10 single point with electric field gradients (4 atoms, 256 k-points): 7 s on 4 vCPUs (Intel Xeon)."]}}